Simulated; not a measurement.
{"formula": "La4PdAgAu2", "space_group": "R-3m", "property": "relaxed structure and formation energy", "method": {"name": "r²SCAN", "program": "our DFT code", "known_error": "On alloys and other crystals with few anions or none in our tests, it missed measured formation enthalpies by 0.05 eV per atom and volumes by 1.5% on average. Its competing phases and elements may have used any of our builds. Put on one zero, their energies agreed within 0.13 meV per atom in nine of ten, but about one magnetic run in fifty ended in another state."}, "notes": ["A learned potential took the relaxation's first steps, and DFT finished it. No distortion of lower symmetry was looked for, except any that an order of spins or orbitals brings, so the crystal may be unstable against one.", "The values with spin–orbit coupling rest on a further run, with no atom moved. All the others leave it out. In our tests on six compounds, our DFT code and VASP differed by 0.01 eV per atom on average in the coupling's effect on the formation energy.", "The hull is built from a list of measured and predicted phases of these elements, in the same method. Most of those were relaxed by a learned potential and then loosely by DFT, which in a few left the potential's cell as it was.", "In our tests the cohesive energies of 22 transition metals missed by 0.4 eV per atom on average, and a compound carries its elements' errors in proportion.", "The states at the Fermi level are averaged over about 0.1 eV.", "A label such as La1 counts that element's sites, in the structure's order.", "The formation energy is relative to double hcp La, fcc Pd (ferromagnetic in r²SCAN, unlike the real metal; the moments lower that metal by about 10 meV per Pd atom), fcc Ag and fcc Au.", "Our list of phases has no other structure of this formula, so none was compared."], "structure": {"cell": {"a": 5.316, "c": 25.978}, "sites": [["La", "6c", 0, 0, 0.12], ["La", "6c", 0, 0, 0.3699], ["Pd", "3a", 0, 0, 0], ["Ag", "3b", 0, 0, 0.5], ["Au", "6c", 0, 0, 0.243]], "relaxed_in": "r²SCAN", "before_relaxation": {"source": "a calculated one from the Alexandria database", "space_group": "R-3m", "cell": {"a": 5.345, "c": 25.896}, "sites": [["La", "6c", 0, 0, 0.1201], ["La", "6c", 0, 0, 0.3701], ["Pd", "3a", 0, 0, 0], ["Ag", "3b", 0, 0, 0.5], ["Au", "6c", 0, 0, 0.2434]]}}, "values": {"formation_energy_eV_per_atom": -0.675, "energy_above_hull_meV_per_atom": 54, "cohesive_energy_eV_per_atom": 4.37, "band_gap_eV": 0.0, "states_at_fermi_level_per_eV_per_atom": 0.88, "unenhanced_sommerfeld_coefficient_mJ_per_K2_per_mol_of_atoms": 2.08, "density_g_per_cm3": 9.12, "volume_Å3_per_atom": 26.49, "magnetic_order": "none", "formation_energy_with_spin_orbit_eV_per_atom": -0.688, "band_gap_with_spin_orbit_eV": 0.0, "states_at_fermi_level_with_spin_orbit_per_eV_per_atom": 0.84, "dimensions_of_bonding": 3, "is_polar": false, "nearest_neighbours_Å": {"La–Pd": 3.12, "La–Au": 3.16, "La–Ag": 3.3}, "neighbours": {"La1": "1 Pd at 3.12 Å, 4 Au (3 at 3.16 and 1 at 3.19 Å), 3 Ag at 3.30 Å and 6 La (3 at 3.76 and 3 at 3.91 Å)", "La2": "3 Pd at 3.21 Å, 4 Au (1 at 3.30 and 3 at 3.37 Å), 1 Ag at 3.38 Å and 6 La (3 at 3.61 and 3 at 3.76 Å)", "Pd": "8 La (2 at 3.12 and 6 at 3.21 Å) [cube]", "Ag": "8 La (6 at 3.30 and 2 at 3.38 Å) and 6 Au at 3.65 Å", "Au": "8 La at 3.16 to 3.37 Å and 3 Ag at 3.65 Å"}, "shortest_distances_of_other_pairs_Å": {"Pd–Au": 3.86}, "lowest_mixture_of_other_formulas": [{"formula": "La2AgAu", "space_group": "P2_1/m", "share_of_atoms": 0.5, "formation_energy_eV_per_atom": -0.585, "structure_is_from": "OQMD"}, {"formula": "LaAu", "space_group": "Cmcm", "share_of_atoms": 0.25, "formation_energy_eV_per_atom": -0.9, "structure_is_from": "the Materials Project"}, {"formula": "LaPd", "space_group": "Cmcm", "share_of_atoms": 0.25, "formation_energy_eV_per_atom": -0.844, "structure_is_from": "the Materials Project"}], "energy_above_that_mixture_meV_per_atom": 54}, "notes_on_the_results": {"notes": ["No lower state came from starting with parallel or opposed spins."]}, "run_times": {"relaxation_and_ground_state": ["The learned potential PET-MAD, first guess at the structure, which DFT may not use (8 atoms): 12 s on 4 vCPUs (AMD EPYC).", "Our DFT code, r²SCAN single point, 13 runs (8 atoms): from 9 s (196 k-points, light settings) to 28 s (196 k-points, spin-polarised, light settings) on 4 vCPUs (AMD EPYC), summing to 3.9 min.", "Our DFT code, r²SCAN single point, 3 runs (16 atoms, 98 k-points, spin-polarised, light settings): 12 to 14 s each on 16 vCPUs (AMD EPYC), summing to 39 s.", "Our DFT code, r²SCAN relaxation (8 atoms, 196 k-points, 5 steps): 20 s on 4 vCPUs (AMD EPYC).", "Our DFT code, r²SCAN single point with band energies (8 atoms, 256 k-points, bands at 150 k-points): 13 s on 16 vCPUs (AMD EPYC).", "Our DFT code, r²SCAN single point with density of states (8 atoms, 108 k-points, 864-point k-mesh for the density of states): 16 s on 4 vCPUs (AMD EPYC).", "Our DFT code, r²SCAN+SOC single point with density of states (8 atoms, 108 k-points, 864-point k-mesh for the density of states): 29 s on 16 vCPUs (AMD EPYC).", "Together these used 40 vCPU-minutes."]}}